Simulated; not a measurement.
{"formula": "VBr2", "space_group": "R-3m", "property": "magnetic ground state among collinear orders", "method": {"name": "r²SCAN+U+rVV10 (U = 1 eV on V)", "program": "dft", "known_error": "On oxides and halides with a U in our tests, it told rightly whether a magnet has a net moment or is an antiferromagnet in 158 of 184, missed measured ordered moments by 0.3 μB on average, and gave an order to 10 of 11 that really have none. Its competing phases and elements may have used any of our builds. Put on one zero, their energies agreed within 0.13 meV per atom in nine of ten, but about one magnetic run in fifty ended in another state."}, "notes": ["The moments are spins alone, and a site's is that within a sphere whose radius is about 0.4 of its atom's shortest bond.", "In our tests on five chlorides and bromides, the gap in r²SCAN with a U was up to 1.5 eV too narrow."], "caution": "Some of these results are doubtful; see the notes after them.", "values": {"magnetic_order": "antiferromagnetic", "kind_of_order_is_decided_in_this_method": true, "net_moment_μB_per_formula_unit": 0.0, "site_moments_μB": {"V": [2.57, -2.57]}, "list_of_orders": [{"order": "the ground state's order (spins opposed in 2/3 of the V–V pairs at 3.81 Å, 1/3 at 6.57 Å and 1/3 at 6.61 Å)", "energy_meV_per_magnetic_atom": -12.6}, {"order": "spins opposed in 2/3 of the V–V pairs at 3.81 Å, 2/3 at 6.57 Å and 1/3 at 6.61 Å", "energy_meV_per_magnetic_atom": -12.6}, {"order": "spins opposed in 2/3 of the V–V pairs at 3.81 Å, half at 6.57 Å and 1/3 at 6.61 Å", "energy_meV_per_magnetic_atom": -12.6}, {"order": "spins opposed in 2/3 of the V–V pairs at 3.81 Å, 1/3 at 6.57 Å and 2/3 at 6.61 Å", "energy_meV_per_magnetic_atom": -12.2}, {"order": "parallel spins", "energy_meV_per_magnetic_atom": 0}]}, "structure": {"cell": {"a": 3.772, "c": 18.752}, "sites": [["V", "3a", 0, 0, 0], ["Br", "6c", 0, 0, 0.2531]], "relaxed_in": "r²SCAN+U+rVV10 (U = 1 eV on V)", "starting_structure": "a guess, made by putting other elements into another crystal's structure, and relaxing or resizing it with learned potentials"}, "ground_state": {"method": "r²SCAN+U+rVV10", "program": "dft", "energy_above_hull_meV_per_atom": 0}, "notes_on_the_results": {"notes": ["By their coarse meshes of k-points, the list's energies can be several meV off.", "Spins are opposed in 2/3 of the V–V pairs at 3.77 Å. The spins form (110) layers 1.9 Å apart, two up and two down.", "This is the lowest state found from nine collinear starts. The list's distances and energies, per V, are from rougher runs with fewer k-points, on the structure relaxed from parallel spins. With the two compared states relaxed and with the full k-points, this state lies 19.4 meV per V below parallel spins. The list leaves out further states, from −11.9 up.", "By our own fit to the orders' energies, the V–V pairs at 3.81 Å favour opposed spins, yet this order has 1/3 of them parallel. So a non-collinear order, which this search leaves out, may be lower on the undistorted crystal, although this order's distortion can make up for that.", "In its magnetic order, a distortion strains the crystal by up to 0.4% and shifts atoms by up to 0.03 Å, which is averaged out in the structure that is given."]}}